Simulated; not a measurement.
{"formula": "Sr2FeSbO6", "space_group": "P2_1/c", "property": "electric field gradients and quadrupole couplings", "method": {"name": "r²SCAN+U (U = 2.5 eV on Fe)", "program": "dft", "known_error": "In our tests on 74 crystals, none a known magnet or with a U, 83 quadrupole couplings lay typically 10% from the measured ones, but small ones can be far off, and in four salts with nearly degenerate d orbitals Fe's Mössbauer splittings were mostly 1.6 to 3 times too large."}, "notes": ["The gradients are for atoms at rest. Vzz is the tensor's principal value of largest size. A coupling is the size of eQVzz/h, for the isotope's tabulated quadrupole moment Q (Stone, IAEA, INDC(NDS)-0833, 2021). A site's number counts its element's sites in the structure's order.", "Spin–orbit coupling is left out, which can move the gradients at and beside Sb. In our tests it moved some heavy elements' by next to nothing, and Bi's in Bi₂Se₃ by over half.", "The remaining notes are on the crystal's structure and ground state.", "In our tests on oxides, the gap in r²SCAN with a U missed measured ones by 0.5 eV on average, and was about as often too wide as too narrow.", "r²SCAN+U can choose the wrong magnetic order, or give one to a crystal that really has none."], "structure": {"cell": {"a": 5.629, "b": 5.601, "c": 9.712, "beta": 125.43}, "sites": [["Sr", "4e", 0.2474, 0.0091, 0.7498], ["Fe", "2a", 0, 0, 0], ["Sb", "2d", 0.5, 0, 0.5], ["O", "4e", 0.2129, 0.2341, 0.4742], ["O", "4e", 0.2407, 0.738, 0.4742], ["O", "4e", 0.3019, 0.0032, 0.2523]], "relaxed_in": "r²SCAN+U (U = 2.5 eV on Fe)", "starting_structure": "a calculated one from the Alexandria database"}, "values": {"sites": {"Sr": {"Vzz_1e21_V_per_m2": -3.1, "asymmetry": 0.22, "isotope": "87Sr", "quadrupole_coupling_size_MHz": 22.8, "highest_NQR_line_MHz": 3.79}, "Fe": {"Vzz_1e21_V_per_m2": 0.31, "asymmetry": 0.17}, "Sb": {"Vzz_1e21_V_per_m2": 0.47, "asymmetry": 0.21, "isotope": "121Sb", "quadrupole_coupling_size_MHz": 6.19, "highest_NQR_line_MHz": 1.84}, "O1": {"Vzz_1e21_V_per_m2": 9.58, "asymmetry": 0.03, "isotope": "17O", "quadrupole_coupling_size_MHz": 5.93, "highest_NQR_line_MHz": 1.78}, "O2": {"Vzz_1e21_V_per_m2": 9.58, "asymmetry": 0.02, "isotope": "17O", "quadrupole_coupling_size_MHz": 5.93, "highest_NQR_line_MHz": 1.78}, "O3": {"Vzz_1e21_V_per_m2": 9.4, "asymmetry": 0.05, "isotope": "17O", "quadrupole_coupling_size_MHz": 5.82, "highest_NQR_line_MHz": 1.74}}}, "ground_state": {"method": "r²SCAN+U", "program": "dft", "energy_above_hull_meV_per_atom": 0, "magnetic_order": "antiferromagnetic"}, "notes_on_the_results": {"notes": ["By Löwdin's projections, Sb's p orbital along the axis of Vzz holds 0.59 electrons, and the two across it 0.59 each on average. These counts move charge from anions to cations, so they compare only between sites with like neighbours, and to about 0.03 electron. In our tests an imbalance of under 0.2 electron followed the gradient poorly.", "The gradients are those of the magnetic state, whose order, uneven filling of the orbitals or slight distortion can give a site a gradient or an asymmetry that the structure's symmetry forbids. Where it makes a site's atoms differ, the largest is given. Vzz runs from −3.10 to −2.90 at Sr and from +0.29 to +0.31 at Fe. An NQR line leaves out the hyperfine field of that order, which would split it."]}, "run_times": {"this_property": ["r²SCAN+U single point with electric field gradients (40 atoms, 90 k-points, spin-polarised): 98 s on 16 vCPUs (AMD EPYC).", "r²SCAN+U single point (40 atoms, 90 k-points, spin-polarised): 2.4 min on 16 vCPUs (AMD EPYC).", "Together these used 65 vCPU-minutes."]}}